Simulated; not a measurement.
{"formula": "MgIn2CrF6", "space_group": "I4/mmm", "property": "Bader charges", "method": {"name": "r²SCAN+U (U = 1 eV on Cr), with Bader's analysis of the density", "program": "our DFT code", "known_error": "In our tests on over 100 crystals, our DFT code's and VASP's mean charges of an element differed by 0.01 e in the median, and by about 0.3 e at most, in perchlorates, where our DFT code's match a calculation with all the electrons."}, "notes": ["A Bader charge is not an oxidation state: in a salt it's usually smaller, and in an alloy it also counts how the atoms share the space.", "Our own script averages the atoms' charges, and gives any maximum of the density on a bond between two like atoms of a non-metal or metalloid to those atoms.", "The remaining notes are on the crystal's structure and ground state.", "In our tests on five chlorides and bromides, the gap in r²SCAN with a U was up to 1.5 eV too narrow. We have tested no fluoride, whose gap may be several eV too narrow.", "r²SCAN+U can choose the wrong magnetic order, or give one to a crystal that really has none."], "caution": "The crystal's structure or ground state is in some doubt; see the notes after the results.", "structure": {"cell": {"a": 5.961, "c": 8.019}, "sites": [["Mg", "2a", 0, 0, 0], ["In", "4d", 0, 0.5, 0.25], ["Cr", "2b", 0, 0, 0.5], ["F", "4e", 0, 0, 0.2528], ["F", "8h", 0.2378, 0.2378, 0]], "relaxed_in": "r²SCAN+U (U = 1 eV on Cr)", "starting_structure": "a calculated one from the Alexandria database"}, "values": {"mean_charges_e": {"Mg": 1.8, "In": 0.94, "Cr": 1.62, "F": -0.88}, "mean_basin_volumes_Å3": {"Mg": 4.5, "In": 23.3, "Cr": 10.0, "F": 13.5}}, "ground_state": {"method": "r²SCAN+U", "program": "our DFT code", "energy_above_hull_meV_per_atom": 124, "magnetic_order": "ferromagnetic", "kind_of_order_is_decided_in_this_method": false}, "notes_on_the_results": {"notes": ["The remaining notes are on the crystal's structure and ground state.", "The magnetic order is undecided, since the lowest states are too close to rank with confidence.", "The gap depends on the order: in r²SCAN+U and on the same k-points, another state, with opposed spins and no net moment, has a gap that is 0.26 eV wider."]}, "run_times": {"this_property": ["Our DFT code, r²SCAN+U single point with Bader charges (10 atoms, 384 k-points, spin-polarised): 36 s on 4 vCPUs (AMD EPYC)."]}}